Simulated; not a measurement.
{"material": "amorphous SiO₂/largely crystalline HfO₂ with an oxide layer of 75% Mo and 25% Gd", "family": "dipole layers between amorphous silica and largely crystalline hafnia", "design": {"dopant": "Mo", "codopant": "Gd", "share": 25}, "added_cations_1e14_per_cm2": {"Gd": 1.81, "Mo": 5.44}, "method": "Learned potentials made this structure. NEP89 quenched the two films, and PET-MAD relaxed them, and then, with every mass set to 25 u, melted the middle of the stack at 5000 K, held it at 3200 K for 4.5 ps, cooled it to 1400 K in 9 ps and then to 100 K, and relaxed it. r²SCAN in VASP at 420 eV (PAW, Γ point, dipole correction) then relaxed it for up to 12 steps, towards 0.12 eV/Å. Atoms tagged 0 stayed where the potentials put them, and those tagged 2 moved as one body. A threshold shift is the vacuum step of a blank, which is the same stack with a layer of HfO₂, less this stack's. The learned potential is poor for open 4f shells, so it melted Y in place of Gd, and only the DFT relaxation tells the two apart. There Gd is trivalent, with its 4f electrons held in the core, so their levels are left out of the gap. Our DFT code has no PAW file of Eu, Gd or Yb with 4f in the core, so VASP calculated these cells. The undoped ones are our DFT code's.", "check_against_measurements": "This method missed its check: for six elements, differences between mean shifts were 0.32 V off, where 0.25 was allowed and predicting no change gives 0.44. That supports a large change's direction, and not its size. The other quantities are unchecked. Measured with Gd alone, in other stacks: about −0.35 V from a cap of unknown dose, though +0.11 V without the gate's silicon overlayer (Caraveo-Frescas et al., Applied Physics Letters, 2012). No measured shift was compared for Mo.", "limits": "There is no silicon channel, gate metal or fixed charge, and the layer was put at the interface by hand. The potentials have no explicit long-range electrostatics. PET-MAD's energies favour large dipoles more than r²SCAN's do, so it probably exaggerates differences between layers. The slab's free faces can set its gap. The melt's height is fixed by an assumed volume for each oxide, which the added thickness mostly repeats.", "note": "This is one small glass. Its step scatters from glass to glass by 0.6 to 1.2 V, depending on the layer, so only the mean of many is a prediction. A state's shares are of its weight inside VASP's PAW spheres, and another division would give other shares.", "zero_of_the_shifts": "The blank only adds HfO₂ to HfO₂, which should shift nothing, yet its vacuum step lies 0.26 ± 0.05 V from that of the stack with no layer, for an unknown cause. So the zero of these shifts is unsure by about that much, and those from the blank were mostly more negative than the measured ones.", "threshold_shift_of_all_cells_V": {"mean": -0.372, "standard_error": 0.076, "cells": 127, "mean_from_the_stack_with_no_layer": -0.111}, "r2SCAN": {"vacuum_step_hafnia_less_silica_eV": -3.195, "slab_gap_eV": 1.307, "highest_filled_state_shares": {"Si": 0.03, "O": 0.97, "Hf": 0.0, "Mo": 0.0, "Gd": 0.0}, "lowest_empty_state_shares": {"Si": 0.0, "O": 0.23, "Hf": 0.05, "Mo": 0.73, "Gd": 0.0}, "threshold_shift_V": 1.354, "largest_force_left_eV_per_angstrom": 0.929, "dopants": {"Gd": {"effective_coordination_number": 5.46, "oxygen_bond_angstrom": 2.288, "share_of_its_oxygens_on_Si": 0.25, "share_of_its_oxygens_on_Hf": 0.33}, "Mo": {"effective_coordination_number": 4.06, "oxygen_bond_angstrom": 1.802, "share_of_its_oxygens_on_Si": 0.0, "share_of_its_oxygens_on_Hf": 0.48}}, "Si_O_Si_bridges": 48, "oxygens_on_one_Si": 1, "O_O_bonds": 0}, "structure_from_the_learned_potentials": {"cell_angstrom": [10.5, 10.5, 31.0], "elements": "Si O O O O Si Si O O O Si O Si O O Si Si O Si Si O O O O O O O Si O O Si O O O O O O O Si O Si Si O O Si O Si O O O O Si O O O O Si O O O Si O O Si O O Si O O Si Si Si O O O O Hf O O Hf Hf O O O O O Hf O O O O O Hf O O O Hf O O O O O O Hf O O Hf Hf Hf O O O O O Hf O O Hf Hf Hf O O Hf O O Hf O O O O Hf Hf O O Hf O Hf O Hf Hf O Hf Hf O O O O O O O O O O O O Mo Mo O O Mo Mo Mo O O O O Mo O O O Gd O Gd", "tags": "11111010010010001101010101001101001111001001101010010010000111100101101111211121121112111212112221221111212212122111111222222121212211222212222211111111111111111111111111111", "positions_angstrom": [[8.53, 2.801, 12.703], [6.919, 7.63, 12.948], [2.004, 8.2, 11.54], [8.537, 9.623, 12.8], [1.662, 6.427, 16.534], [1.683, 9.349, 6.138], [9.222, 6.74, 9.877], [3.358, 4.165, 8.734], [4.925, 0.256, 5.896], [8.579, 7.924, 10.775], [9.61, 0.079, 6.323], [5.833, 0.377, 8.363], [3.189, 2.022, 11.737], [0.012, 7.313, 9.015], [5.95, 8.423, 5.567], [5.747, 9.278, 8.633], [8.085, 1.78, 10.174], [2.349, 3.28, 12.263], [7.364, 8.308, 6.411], [6.013, 1.446, 12.186], [2.105, 6.207, 7.982], [0.644, 5.071, 12.957], [8.967, 1.576, 6.145], [9.616, 1.616, 12.986], [4.511, 8.769, 7.687], [3.57, 9.851, 10.611], [7.072, 8.589, 7.994], [4.584, 9.181, 6.093], [9.032, 0.559, 10.649], [5.903, 8.931, 10.183], [1.116, 0.447, 8.443], [4.646, 2.218, 12.426], [8.209, 4.13, 6.835], [3.106, 8.949, 5.415], [9.365, 6.982, 13.145], [3.045, 5.883, 12.509], [6.545, 1.465, 10.657], [5.647, 10.327, 12.468], [8.014, 2.541, 7.067], [8.266, 6.064, 8.735], [8.355, 8.045, 12.404], [0.682, 6.831, 7.61], [0.907, 7.991, 6.532], [0.461, 9.897, 12.178], [4.881, 9.365, 11.335], [1.533, 2.036, 8.428], [9.603, 0.185, 12.152], [8.243, 2.182, 8.639], [1.627, 5.033, 10.457], [2.145, 10.183, 7.45], [6.48, 2.259, 6.659], [1.912, 9.883, 11.318], [10.131, 0.107, 7.88], [10.202, 5.732, 6.954], [7.111, 2.101, 13.177], [7.892, 6.78, 6.242], [8.597, 5.654, 7.185], [3.987, 2.076, 7.468], [8.492, 9.428, 6.003], [9.506, 5.572, 10.971], [1.924, 4.795, 12.054], [3.635, 6.583, 10.085], [8.485, 3.05, 11.096], [5.31, 1.259, 7.1], [0.48, 10.253, 5.444], [3.458, 2.058, 10.142], [3.064, 2.584, 8.667], [1.244, 10.361, 9.901], [4.482, 8.057, 12.257], [2.675, 5.5, 9.302], [3.248, 7.187, 11.572], [9.647, 5.495, 12.592], [0.237, 2.612, 21.686], [3.62, 0.419, 21.863], [1.869, 9.243, 23.771], [7.196, 0.09, 21.924], [8.804, 6.748, 21.331], [7.631, 9.415, 15.491], [8.867, 9.243, 23.769], [1.897, 6.603, 21.441], [1.793, 1.299, 21.458], [3.619, 8.917, 25.584], [6.067, 4.093, 15.839], [8.948, 3.249, 20.103], [0.03, 5.367, 21.672], [1.864, 1.27, 23.569], [10.484, 9.428, 20.023], [2.035, 5.408, 19.815], [0.085, 0.071, 21.887], [5.368, 3.991, 23.77], [5.079, 3.048, 20.607], [8.869, 3.995, 23.773], [5.201, 6.684, 21.497], [9.37, 1.231, 16.107], [3.617, 1.224, 25.524], [0.117, 6.476, 25.534], [3.619, 10.356, 24.053], [8.756, 4.291, 13.292], [7.118, 6.475, 25.529], [1.869, 3.995, 23.768], [1.162, 8.127, 18.779], [0.308, 7.898, 21.374], [4.654, 7.33, 15.679], [5.492, 1.331, 21.514], [0.12, 3.665, 25.583], [6.812, 7.896, 21.289], [5.368, 7.771, 25.16], [0.117, 10.358, 24.054], [6.991, 4.054, 20.378], [7.116, 3.665, 25.585], [1.676, 0.083, 19.853], [0.117, 8.919, 25.583], [8.866, 1.271, 23.573], [7.176, 2.572, 21.768], [3.761, 4.199, 19.528], [2.46, 0.697, 12.243], [6.899, 3.818, 18.297], [7.266, 9.517, 20.128], [8.953, 1.646, 21.479], [8.867, 7.771, 25.16], [8.869, 6.522, 23.575], [3.619, 6.475, 25.532], [5.367, 2.519, 25.159], [5.365, 1.27, 23.573], [0.117, 1.225, 25.526], [0.455, 3.902, 20.074], [7.116, 8.916, 25.584], [6.922, 1.449, 16.857], [5.366, 6.518, 23.576], [3.586, 5.368, 21.976], [8.868, 2.52, 25.159], [1.867, 7.772, 25.163], [4.639, 7.915, 18.477], [7.116, 5.4, 21.971], [0.118, 5.11, 24.06], [5.369, 9.241, 23.767], [3.619, 5.109, 24.058], [7.118, 1.224, 25.53], [8.309, 5.274, 17.755], [7.118, 5.107, 24.058], [1.866, 6.522, 23.579], [1.868, 2.52, 25.155], [7.119, 10.358, 24.056], [3.618, 3.666, 25.583], [5.471, 0.016, 19.997], [8.847, 8.198, 19.882], [3.529, 7.839, 21.086], [8.895, 0.312, 19.947], [6.755, 6.462, 17.251], [9.43, 6.963, 16.882], [9.679, 9.638, 17.603], [4.392, 2.85, 18.128], [4.45, 1.955, 15.706], [0.982, 3.306, 15.348], [3.948, 5.31, 17.67], [8.246, 10.311, 16.855], [3.318, 0.536, 15.959], [3.782, 9.867, 14.737], [8.165, 5.7, 19.735], [10.477, 2.654, 16.52], [4.977, 6.69, 17.27], [0.504, 6.805, 17.684], [1.627, 0.914, 16.022], [3.725, 10.324, 17.509], [7.104, 9.676, 18.107], [5.35, 5.488, 19.927], [5.754, 2.808, 16.9], [2.326, 2.909, 20.334], [0.617, 2.812, 18.209], [9.169, 3.92, 16.569], [3.572, 9.543, 19.554], [10.339, 5.321, 18.568], [5.744, 8.693, 14.239]]}, "structure_after_r2SCAN": {"cell_angstrom": [10.5, 10.5, 31.0], "elements": "Si O O O O Si Si O O O Si O Si O O Si Si O Si Si O O O O O O O Si O O Si O O O O O O O Si O Si Si O O Si O Si O O O O Si O O O O Si O O O Si O O Si O O Si O O Si Si Si O O O O Hf O O Hf Hf O O O O O Hf O O O O O Hf O O O Hf O O O O O O Hf O O Hf Hf Hf O O O O O Hf O O Hf Hf Hf O O Hf O O Hf O O O O Hf Hf O O Hf O Hf O Hf Hf O Hf Hf O O O O O O O O O O O O Mo Mo O O Mo Mo Mo O O O O Mo O O O Gd O Gd", "tags": "11111010010010001101010101001101001111001001101010010010000111100101101111211121121112111212112221221111212212122111111222222121212211222212222211111111111111111111111111111", "positions_angstrom": [[8.516, 2.763, 12.707], [6.874, 7.55, 12.864], [1.984, 8.191, 11.537], [8.496, 9.574, 12.818], [1.347, 6.358, 16.222], [1.683, 9.349, 6.138], [9.224, 6.728, 9.866], [3.358, 4.165, 8.734], [4.925, 0.256, 5.896], [8.586, 7.91, 10.776], [9.61, 0.079, 6.323], [5.833, 0.377, 8.363], [3.164, 2.005, 11.757], [0.012, 7.313, 9.015], [5.95, 8.423, 5.567], [5.747, 9.278, 8.633], [8.069, 1.754, 10.161], [2.348, 3.27, 12.309], [7.364, 8.308, 6.411], [5.991, 1.418, 12.194], [2.105, 6.207, 7.982], [0.612, 5.036, 12.949], [8.967, 1.576, 6.145], [9.581, 1.563, 13.029], [4.511, 8.769, 7.687], [3.548, 9.856, 10.629], [7.072, 8.589, 7.994], [4.584, 9.181, 6.093], [8.991, 0.524, 10.669], [5.891, 8.931, 10.19], [1.116, 0.447, 8.443], [4.621, 2.17, 12.466], [8.209, 4.13, 6.835], [3.106, 8.949, 5.415], [9.316, 6.94, 13.173], [3.011, 5.883, 12.535], [6.527, 1.446, 10.668], [5.616, 10.285, 12.49], [8.014, 2.541, 7.067], [8.266, 6.064, 8.735], [8.341, 8.001, 12.388], [0.682, 6.831, 7.61], [0.907, 7.991, 6.532], [0.432, 9.872, 12.204], [4.857, 9.354, 11.323], [1.533, 2.036, 8.428], [9.563, 0.142, 12.16], [8.243, 2.182, 8.639], [1.633, 5.031, 10.47], [2.145, 10.183, 7.45], [6.48, 2.259, 6.659], [1.881, 9.876, 11.325], [10.131, 0.107, 7.88], [10.202, 5.732, 6.954], [7.104, 2.056, 13.171], [7.892, 6.78, 6.242], [8.597, 5.654, 7.185], [3.987, 2.076, 7.468], [8.492, 9.428, 6.003], [9.495, 5.559, 10.975], [1.909, 4.774, 12.066], [3.636, 6.573, 10.103], [8.486, 3.008, 11.104], [5.31, 1.259, 7.1], [0.48, 10.253, 5.444], [3.433, 2.069, 10.165], [3.064, 2.584, 8.667], [1.225, 10.377, 9.917], [4.461, 8.036, 12.24], [2.675, 5.5, 9.302], [3.213, 7.169, 11.573], [9.615, 5.46, 12.591], [0.184, 1.896, 21.368], [3.584, -0.295, 21.575], [1.82, 8.477, 23.49], [7.112, -0.664, 21.658], [8.748, 6.031, 21.132], [7.882, 8.819, 15.328], [8.819, 8.477, 23.489], [1.825, 5.904, 21.206], [1.742, 0.626, 21.2], [3.571, 8.15, 25.303], [6.134, 3.012, 15.502], [8.919, 2.519, 19.818], [-0.012, 4.63, 21.466], [1.816, 0.504, 23.289], [10.433, 8.699, 19.873], [2.01, 4.645, 19.681], [0.012, -0.614, 21.654], [5.32, 3.225, 23.489], [5.073, 2.304, 20.276], [8.82, 3.229, 23.492], [5.152, 5.98, 21.216], [9.663, 0.424, 16.168], [3.569, 0.458, 25.243], [0.069, 5.71, 25.253], [3.571, 9.59, 23.772], [8.729, 4.255, 13.301], [7.07, 5.709, 25.248], [1.821, 3.228, 23.487], [1.249, 7.387, 18.867], [0.205, 7.17, 21.256], [4.841, 7.235, 16.003], [5.47, 0.628, 21.241], [0.072, 2.899, 25.302], [6.838, 7.136, 21.201], [5.319, 7.004, 24.879], [0.069, 9.592, 23.773], [6.975, 3.33, 20.155], [7.068, 2.899, 25.304], [1.568, -0.577, 19.643], [0.069, 8.152, 25.302], [8.817, 0.505, 23.292], [7.148, 1.819, 21.5], [3.724, 3.488, 19.26], [2.441, 0.673, 12.278], [6.89, 3.07, 18.073], [7.137, 8.695, 19.879], [8.908, 0.9, 21.182], [8.819, 7.005, 24.879], [8.821, 5.756, 23.295], [3.571, 5.708, 25.251], [5.319, 1.753, 24.878], [5.317, 0.504, 23.292], [0.069, 0.458, 25.245], [0.441, 3.259, 19.836], [7.068, 8.15, 25.303], [7.219, 0.664, 16.873], [5.317, 5.752, 23.295], [3.579, 4.653, 21.728], [8.82, 1.753, 24.878], [1.819, 7.006, 24.882], [5.235, 7.286, 18.969], [7.076, 4.632, 21.727], [0.07, 4.344, 23.78], [5.321, 8.475, 23.487], [3.571, 4.342, 23.777], [7.07, 0.457, 25.249], [8.417, 4.592, 17.539], [7.07, 4.34, 23.777], [1.818, 5.756, 23.298], [1.82, 1.753, 24.875], [7.071, 9.591, 23.775], [3.57, 2.899, 25.302], [5.469, -0.6, 19.684], [8.801, 7.476, 19.721], [3.45, 7.129, 21.028], [8.784, -0.458, 19.677], [6.635, 5.493, 17.054], [9.052, 6.3, 16.65], [9.942, 8.556, 17.493], [4.33, 2.33, 17.705], [4.84, 0.554, 15.766], [0.958, 2.902, 15.139], [3.821, 5.046, 17.628], [8.492, 9.528, 16.762], [3.252, -0.312, 15.914], [3.313, 9.105, 14.566], [8.171, 4.957, 19.522], [10.658, 2.045, 16.323], [5.088, 6.268, 17.432], [0.208, 6.58, 17.432], [1.733, 0.594, 16.05], [3.395, 9.171, 17.359], [7.273, 8.779, 17.862], [5.35, 4.712, 19.706], [5.958, 1.993, 16.824], [2.325, 2.21, 20.127], [0.784, 2.398, 17.986], [9.158, 3.106, 16.496], [3.513, 8.804, 19.526], [10.416, 4.917, 18.283], [5.711, 8.559, 14.18]]}, "run_times": ["melt and quench of 2 cells with the learned potential PET-MAD, 64 runs (173 atoms): 2,677 to 6,083 s each on 4 vCPUs (AMD EPYC, Intel Xeon).", "r²SCAN relaxation in VASP, 128 runs (173 atoms): 1,698 to 10,120 s each on 16 vCPUs (AMD EPYC, Intel Xeon).", "HSE06 single point in VASP, 4 runs (173 atoms): 1,449 to 2,208 s each on 16 vCPUs (AMD EPYC, Intel Xeon)."]}